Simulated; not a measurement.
{"formula": "Rb2CoCl4", "space_group": "Pnma", "property": "refractive index and optical absorption", "method": {"name": "r²SCAN+U+rVV10 by independent particles, moved to HSE06's gap, without excitons, local fields, phonons or spin–orbit coupling", "program": "dft", "known_error": "We have no test on magnets, and in our tests on 54 other crystals with direct gaps over 1.2 eV, it missed the refractive index measured below the gap by 3% on average."}, "notes": ["In a magnet one shift for all transitions is crude, and those within an ion's own shell, which colour many such crystals, are missing.", "The onsets share the error of HSE06's gap. In our tests on 44 magnetic insulators of 3d metals, HSE06 missed the measured gap, mostly an edge of absorption, by 0.7 eV on average, and was usually too wide.", "The remaining notes are on the crystal's structure and ground state.", "In our tests on five chlorides and bromides, the gap in r²SCAN with a U was up to 1.5 eV too narrow.", "r²SCAN+U+rVV10 can choose the wrong magnetic order, or give one to a crystal that really has none."], "caution": "The crystal's structure or ground state is in some doubt; see the notes after the results.", "values": {"refractive_index_at_long_wavelengths": 1.64, "electronic_permittivity": 2.68, "refractive_index_at_589_nm": 1.66, "refractive_index_at_589_nm_by_polarisation": {"along a": 1.67, "along b": 1.65, "along c": 1.65}, "birefringence_at_long_wavelengths": 0.018, "birefringence_at_589_nm": 0.019, "abbe_number": 42, "onset_of_direct_absorption_at_1_per_μm_eV": 4.64, "onset_above_band_gap_eV": 0.09, "onset_of_direct_absorption_at_10_per_μm_eV": 4.88, "direct_absorption_at_589_nm_per_μm": 0, "efficiency_of_an_ideal_solar_cell_0.5_μm_thick_by_direct_absorption_percent": 0.0}, "structure": {"cell": {"a": 9.251, "b": 7.089, "c": 12.514}, "sites": [["Rb", "4c", 0.0189, 0.25, 0.1742], ["Rb", "4c", 0.3724, 0.25, 0.9129], ["Co", "4c", 0.2746, 0.25, 0.5754], ["Cl", "4c", 0.0184, 0.25, 0.9086], ["Cl", "4c", 0.1839, 0.25, 0.4068], ["Cl", "8d", 0.1767, 0.5064, 0.6538]], "relaxed_in": "r²SCAN+U+rVV10 (U = 2.3 eV on Co)", "starting_structure": "a calculated one from the Materials Project"}, "ground_state": {"method": "r²SCAN+U+rVV10", "program": "dft", "energy_above_hull_meV_per_atom": 1, "magnetic_order": "ferrimagnetic", "kind_of_order_is_decided_in_this_method": false}, "notes_on_the_results": {"notes": ["Every transition is moved up by 1.00 eV, which makes the least direct gap 4.59 eV, as in HSE06. The band gap in HSE06 is 4.54 eV, and without phonons nothing is absorbed between the two.", "The transition across r²SCAN+U+rVV10's least direct gap, at Γ, is weak: its Kane energy 2|p|²/m is 0.03 eV, as a mean over polarisations (0.00 along a, 0.08 along b and 0.00 along c). The first transition at that point whose mean Kane energy is 1 eV or more lies 1.49 eV higher.", "Some polarisation reaches 1 per μm at 4.61 eV, and at 4.73 eV all of them do, a spread of 0.12 eV. By axis, it is first reached at 4.73 eV along a, 4.61 eV along b and 4.64 eV along c.", "Up to 12 eV, the mean ε₂, smoothed by 0.1 eV, has 6 peaks, of which the lowest in energy and the most prominent are 0.51 at 4.9 eV, 0.85 at 5.8 eV, 2.0 at 8.2 eV and 3.4 at 10.6 eV.", "The remaining notes are on the crystal's structure and ground state.", "The crystal's relaxation began in space group Pna2_1 with 28 atoms in the primitive cell, and ended within 0.03 Å of the higher symmetry of space group Pnma.", "The magnetic order is undecided, since the lowest states are too close to rank with confidence.", "The gap depends on the order: in r²SCAN+U+rVV10 and on the same k-points, another state, with opposed spins and no net moment, has a gap that is 0.07 eV wider."]}, "run_times": {"this_property": ["HSE06 single point with band energies (28 atoms, 8 k-points, bands at 5 k-points, spin-polarised): 91 s on 32 vCPUs (AMD EPYC).", "r²SCAN+U+rVV10 single point with independent-particle optics (28 atoms, 48 k-points, 24-point k-mesh for the optics, 293 bands, k·p interpolation between the k-points, spin-polarised): 3.5 min on 16 vCPUs (AMD EPYC).", "r²SCAN+U+rVV10 single point with independent-particle optics (28 atoms, 48 k-points, 1 k-point for the optics, 90 empty bands, spin-polarised): 5.8 min on 16 vCPUs (AMD EPYC).", "Together these used 3.3 vCPU-hours."]}}